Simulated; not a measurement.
{"formula": "YbZrSi2O7", "space_group": "C2", "property": "refractive index and optical absorption", "method": {"name": "r²SCAN by independent particles, moved to HSE06's gap, without excitons, local fields, phonons or spin–orbit coupling", "program": "dft", "known_error": "We have no test on compounds of ytterbium, and in our tests on 54 other crystals with direct gaps over 1.2 eV, it missed the refractive index measured below the gap by 3% on average."}, "notes": ["The onsets share the error of HSE06's gap. In our tests on two compounds of divalent ytterbium, HSE06's gap without spin–orbit coupling was 0.3 and 0.85 eV narrower than the measured one.", "HSE06 puts ytterbium's filled 4f levels too high, so a gap that starts from them is too narrow, and far too narrow with the coupling.", "Coordinates of k are in the reciprocal axes of the conventional cell.", "The remaining notes are on the crystal's structure and ground state.", "r²SCAN binds trivalent Yb too weakly, by about 0.6 eV for each Yb atom beyond its usual error, and divalent YbCl₂ by 0.4, in our tests against measurement.", "r²SCAN puts ytterbium's filled 4f states too high, so the real gap may be much wider than r²SCAN's.", "The ground state's two gaps alone don't show whether spin–orbit coupling has inverted the bands.", "With spin–orbit coupling a gap in r²SCAN is usually too narrow, unless the bands are inverted, so it needn't be nearer the real one than the gap without."], "caution": "Some of these results are doubtful; see the notes after them.", "structure": {"cell": {"a": 6.833, "b": 8.719, "c": 4.713, "beta": 101.42}, "sites": [["Yb", "2a", 0, 0, 0], ["Zr", "2a", 0, 0.6115, 0], ["Si", "4c", 0.2137, 0.2894, 0.4165], ["O", "2b", 0, 0.2404, 0.5], ["O", "4c", 0.124, 0.7949, 0.2832], ["O", "4c", 0.1961, 0.4492, 0.2348], ["O", "4c", 0.237, 0.6492, 0.7873]], "relaxed_in": "r²SCAN", "starting_structure": "a calculated one from the Alexandria database"}, "values": {"refractive_index_at_long_wavelengths": 1.99, "electronic_permittivity": 3.98, "refractive_index_at_589_nm": 2.81, "refractive_index_at_589_nm_by_polarisation": {"perpendicular to the ab plane": 1.98, "along a": 2.91, "along b": 3.37}, "birefringence_at_long_wavelengths": 0.305, "birefringence_at_589_nm": 1.386, "abbe_number": null, "onset_of_direct_absorption_at_1_per_μm_eV": 2.05, "onset_above_band_gap_eV": 0.06, "onset_of_direct_absorption_at_10_per_μm_eV": 2.18, "direct_absorption_at_589_nm_per_μm": 3.7, "efficiency_of_an_ideal_solar_cell_0.5_μm_thick_by_direct_absorption_percent": 19.4}, "ground_state": {"method": "r²SCAN", "program": "dft", "energy_above_hull_meV_per_atom": 12, "magnetic_order": "none"}, "notes_on_the_results": {"notes": ["The shift to HSE06's gap, of 1.44 eV, is probably set by d or f levels. It would then be false for the other transitions, and this spectrum far from the real one.", "Every transition is moved up by 1.44 eV, which makes the least direct gap 1.99 eV, as in HSE06. That is also its band gap.", "The transition across r²SCAN's least direct gap, at the zone-boundary point k = (0, 1, 0), is forbidden or nearly so: its Kane energy 2|p|²/m is under 0.01 eV. No transition at that point up to 3.0 eV higher has a mean Kane energy of 1 eV.", "Some polarisation reaches 1 per μm at 2.04 eV, and at 2.12 eV all of them do, a spread of 0.09 eV. The first polarisation lies along b and the last perpendicular to the ab plane, 90° apart.", "Up to 9 eV, the mean ε₂, smoothed by 0.1 eV, has peaks of 6.5 at 2.4 eV, 0.50 at 5.5 eV and 2.7 at 7.6 eV.", "Light of 589 nm lies above the direct gap, so the index there is the real part of a complex one, which we haven't tested and which can change fast with the wavelength. The mean index doesn't rise from 656 nm to 486, where it is 2.35 and 1.71, so it has no Abbe number.", "Sunlight (AM1.5G) offers 14.9 mA/cm² above the band gap of 1.99 eV, of which a film 500 nm thick on a mirror, with no reflection at its front, absorbs 12.5. With only the radiative loss of a perfect absorber with that gap, a film's efficiency would be 19.4%. That is as uncertain as the absorption near the edge.", "The shift exceeds the gap that it corrects, so the strength of the absorption near the edge is uncertain. r²SCAN misplaces the f levels of Yb, so the transitions from or to them are unreliable.", "Spin–orbit coupling, which is left out, narrows the least direct gap by 0.54 eV, and may move the onsets by as much. The absorption at 589 nm could then be much stronger. A solar cell's efficiency could be far from this one."]}, "run_times": {"this_property": ["HSE06 single point with band energies (11 atoms, 135 k-points, bands at 6 k-points): 2.4 min on 16 vCPUs (Intel Xeon).", "r²SCAN single point with independent-particle optics (11 atoms, 250 k-points, 85 bands, k·p interpolation between the k-points): 2.6 min on 4 vCPUs (Intel Xeon).", "r²SCAN single point with independent-particle optics (11 atoms, 250 k-points, 1 k-point for the optics, 25 empty bands): 86 s on 4 vCPUs (Intel Xeon).", "Together these used 55 vCPU-minutes."]}}